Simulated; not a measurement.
{"material": "Si/Si₀.₅₃₁₂₅Ge₀.₄₃₇₅Sn₀.₀₃₁₂₅ on Si(001)", "family": "junctions of silicon, germanium and tin", "design": {"substrate": "Si", "face": "001", "first": "Si", "second": "Si0.53125Ge0.4375Sn0.03125"}, "junction": "Si/Si₀.₅₃₁₂₅Ge₀.₄₃₇₅Sn₀.₀₃₁₂₅ on Si(001)", "substrate": "Si", "face": "001", "method": "VASP. Each layer is strained to the substrate's lattice and relaxed in r²SCAN+rVV10. Its band edges are HSE06's, plus the shift that spin–orbit coupling gives the valence edge in r²SCAN. A superlattice of the two, relaxed in r²SCAN, lines them up. An alloy's conduction edge is the centre of its lowest unfolded valley. Its valence edge comes from the centre of its cell's three top levels, split again by the standard three-band formula, with its parents' calculated splitting under this strain and the cell's own strength of spin–orbit coupling.", "check_against_measurements": {"summary": "Against 19 measured junctions on (001), the barrier for holes missed by 0.10 eV on average, which passed narrowly. Most were measured by only one laboratory each, 17 have pure silicon as one side, and only three differ in tin, by up to 10%. The four barriers for electrons all join silicon to alloys with at most 35% germanium, so those in germanium-rich or tin alloys are unchecked, as are junctions of germanium with its tin alloys, the (110) face and the gaps.", "properties": {"barrier for holes": {"bar": "met", "least_change_taken_as_resolved": "0.2 eV"}, "barrier for electrons": {"bar": "missed, with only four measured junctions against the six needed, though those were 0.05 eV off on average", "least_change_taken_as_resolved": "0.2 eV"}}}, "limits": "The atoms are at rest and the interfaces abrupt. Each layer is taken as coherent and uniform, whether or not it could be grown so. This method's gaps are mostly too small, by up to about 0.3 eV in cubic III–V compounds, 0.5 in cubic II–VI ones and 0.9 in ZnO, so it can close a narrow gap that is really open. Against the centre of the top levels in cells of 256 atoms, in r²SCAN without spin–orbit coupling, an alloy's valence edge was mostly within 0.04 eV, but up to 0.12 too low in alloys of very unlike anions, whose highest, partly localised level lay up to 0.18 above it. The small cell also mixes the valleys, so the conduction edge can lie 0.3 eV above the cell's lowest level, and is then uncertain by about 0.1.", "definition": "A barrier is the step in energy that a carrier meets in passing from the first layer into the second, as the mean of the superlattice's two interfaces. For electrons it is the second layer's conduction edge less the first's, and for holes the first layer's valence edge less the second's.", "barriers_eV": {"HSE06": {"electrons": 0.147, "holes": -0.527}, "HSE06 with spin–orbit coupling": {"electrons": 0.147, "holes": -0.578}}, "alignment_as_calculated": "of type II, with electrons in the first layer and holes in the second, whose edges lie 0.54 eV apart, though its smaller barrier is near enough to zero for the method's error to change the type", "first_layer": {"material": "Si", "cell": "four atoms", "unstrained_a_by_Vegards_law_A": 5.432, "mean_strain_in_plane_percent": 0.0, "strain_along_growth_axis_percent": 0.0, "mean_tensile_stress_in_plane_GPa": 0.0, "mean_bond_lengths_A": {"Si–Si": 2.352}, "band_gap_eV": {"HSE06": 1.138, "HSE06 with spin–orbit coupling": 1.123}, "HSE06_valleys_above_conduction_edge_eV": {"Δ": [-0.0, -0.0, 0.0], "X": [0.15, 0.15, 0.15], "L": [1.1, 1.1, 1.1, 1.1], "Γ": [2.18]}, "r2SCAN_splitting_of_top_two_valence_bands_eV": 0.0, "structure_before_relaxing": {"cell_A": [[3.841, 0.0, 0.0], [0.0, 3.841, 0.0], [0.0, 0.0, 5.432]], "symbols": ["Si", "Si", "Si", "Si"], "positions_A": [[0.0, 0.0, 0.679], [1.92, 0.0, 2.037], [1.92, 1.92, 3.395], [0.0, 1.92, 4.753]]}, "structure_after_relaxing": {"cell_A": [[3.841, 0.0, 0.0], [0.0, 3.841, 0.0], [0.0, 0.0, 5.432]], "symbols": ["Si", "Si", "Si", "Si"], "positions_A": [[0.0, 0.0, 0.679], [1.92, 0.0, 2.037], [1.92, 1.92, 3.395], [0.0, 1.92, 4.753]]}}, "second_layer": {"material": "Si0.53125Ge0.4375Sn0.03125", "cell": "one special quasirandom structure of 32 atoms", "unstrained_a_by_Vegards_law_A": 5.562, "mean_strain_in_plane_percent": -2.34, "strain_along_growth_axis_percent": 1.49, "mean_tensile_stress_in_plane_GPa": -3.8, "mean_bond_lengths_A": {"Ge–Ge": 2.419, "Ge–Sn": 2.542, "Si–Ge": 2.379, "Si–Si": 2.34, "Si–Sn": 2.502}, "band_gap_eV": {"HSE06": 0.757, "HSE06 with spin–orbit coupling": 0.691}, "HSE06_valleys_above_conduction_edge_eV": {"Δ": [0.0, 0.0, 0.31], "X": [0.14, 0.14, 0.36], "L": [0.63, 0.65, 0.65, 0.64], "Γ": [1.87]}, "splitting_of_top_two_valence_bands_from_its_parents_under_this_strain_eV": 0.104, "small_cells_own_highest_level_above_the_valence_edge_eV": 0.022, "structure_before_relaxing": {"cell_A": [[7.682, 0.0, 0.0], [0.0, 7.682, 0.0], [0.0, 0.0, 11.374]], "symbols": ["Ge", "Ge", "Si", "Ge", "Si", "Si", "Ge", "Ge", "Ge", "Si", "Ge", "Ge", "Si", "Ge", "Sn", "Ge", "Ge", "Si", "Si", "Si", "Si", "Ge", "Si", "Si", "Ge", "Ge", "Si", "Si", "Si", "Si", "Si", "Si"], "positions_A": [[0.0, 0.0, 0.711], [1.92, 0.0, 2.133], [1.92, 1.92, 3.554], [0.0, 1.92, 4.976], [0.0, 0.0, 6.398], [1.92, 0.0, 7.82], [1.92, 1.92, 9.241], [0.0, 1.92, 10.663], [0.0, 3.841, 0.711], [1.92, 3.841, 2.133], [1.92, 5.762, 3.554], [0.0, 5.762, 4.976], [0.0, 3.841, 6.398], [1.92, 3.841, 7.82], [1.92, 5.762, 9.241], [0.0, 5.762, 10.663], [3.841, 0.0, 0.711], [5.762, 0.0, 2.133], [5.762, 1.92, 3.554], [3.841, 1.92, 4.976], [3.841, 0.0, 6.398], [5.762, 0.0, 7.82], [5.762, 1.92, 9.241], [3.841, 1.92, 10.663], [3.841, 3.841, 0.711], [5.762, 3.841, 2.133], [5.762, 5.762, 3.554], [3.841, 5.762, 4.976], [3.841, 3.841, 6.398], [5.762, 3.841, 7.82], [5.762, 5.762, 9.241], [3.841, 5.762, 10.663]]}, "structure_after_relaxing": {"cell_A": [[7.682, 0.0, 0.0], [0.0, 7.682, 0.0], [0.0, 0.0, 11.29]], "symbols": ["Ge", "Ge", "Si", "Ge", "Si", "Si", "Ge", "Ge", "Ge", "Si", "Ge", "Ge", "Si", "Ge", "Sn", "Ge", "Ge", "Si", "Si", "Si", "Si", "Ge", "Si", "Si", "Ge", "Ge", "Si", "Si", "Si", "Si", "Si", "Si"], "positions_A": [[-0.053, 0.021, 0.763], [1.938, 0.025, 2.139], [1.949, 1.947, 3.551], [-0.023, 1.923, 4.919], [-0.004, 0.023, 6.345], [1.933, 0.087, 7.622], [1.953, 1.892, 9.142], [-0.028, 1.921, 10.554], [0.008, 3.818, 0.766], [1.94, 3.814, 2.142], [1.95, 5.732, 3.551], [-0.031, 5.764, 4.966], [-0.057, 3.823, 6.346], [1.931, 3.757, 7.623], [1.944, 5.788, 9.149], [-0.111, 5.758, 10.645], [3.898, 0.02, 0.705], [5.744, 0.015, 2.19], [5.731, 1.894, 3.548], [3.861, 1.923, 4.924], [3.845, 0.02, 6.296], [5.747, 0.002, 7.763], [5.734, 1.948, 9.15], [3.872, 1.92, 10.554], [3.84, 3.818, 0.708], [5.747, 3.827, 2.193], [5.733, 5.789, 3.552], [3.87, 5.764, 4.964], [3.896, 3.826, 6.297], [5.746, 3.837, 7.76], [5.732, 5.732, 9.163], [3.951, 5.757, 10.645]]}}, "superlattice_before_relaxing": {"cell_A": [[7.682, 0.0, 0.0], [0.0, 7.682, 0.0], [0.0, 0.0, 33.23]], "symbols": ["Si", "Si", "Si", "Si", "Si", "Si", "Si", "Si", "Si", "Si", "Si", "Si", "Si", "Si", "Si", "Si", "Si", "Si", "Si", "Si", "Si", "Si", "Si", "Si", "Si", "Si", "Si", "Si", "Si", "Si", "Si", "Si", "Si", "Si", "Si", "Si", "Si", "Si", "Si", "Si", "Si", "Si", "Si", "Si", "Si", "Si", "Si", "Si", "Ge", "Ge", "Si", "Ge", "Si", "Si", "Ge", "Ge", "Ge", "Si", "Ge", "Ge", "Si", "Ge", "Sn", "Ge", "Ge", "Si", "Si", "Si", "Si", "Ge", "Si", "Si", "Ge", "Ge", "Si", "Si", "Si", "Si", "Si", "Si", "Ge", "Ge", "Si", "Ge", "Ge", "Si", "Ge", "Ge", "Ge", "Si", "Si", "Si", "Ge", "Ge", "Si", "Si"], "positions_A": [[0.0, 0.0, 0.679], [1.92, 0.0, 2.037], [1.92, 1.92, 3.395], [0.0, 1.92, 4.753], [0.0, 0.0, 6.111], [1.92, 0.0, 7.469], [1.92, 1.92, 8.827], [0.0, 1.92, 10.185], [0.0, 0.0, 11.543], [1.92, 0.0, 12.901], [1.92, 1.92, 14.259], [0.0, 1.92, 15.617], [0.0, 3.841, 0.679], [1.92, 3.841, 2.037], [1.92, 5.762, 3.395], [0.0, 5.762, 4.753], [0.0, 3.841, 6.111], [1.92, 3.841, 7.469], [1.92, 5.762, 8.827], [0.0, 5.762, 10.185], [0.0, 3.841, 11.543], [1.92, 3.841, 12.901], [1.92, 5.762, 14.259], [0.0, 5.762, 15.617], [3.841, 0.0, 0.679], [5.762, 0.0, 2.037], [5.762, 1.92, 3.395], [3.841, 1.92, 4.753], [3.841, 0.0, 6.111], [5.762, 0.0, 7.469], [5.762, 1.92, 8.827], [3.841, 1.92, 10.185], [3.841, 0.0, 11.543], [5.762, 0.0, 12.901], [5.762, 1.92, 14.259], [3.841, 1.92, 15.617], [3.841, 3.841, 0.679], [5.762, 3.841, 2.037], [5.762, 5.762, 3.395], [3.841, 5.762, 4.753], [3.841, 3.841, 6.111], [5.762, 3.841, 7.469], [5.762, 5.762, 8.827], [3.841, 5.762, 10.185], [3.841, 3.841, 11.543], [5.762, 3.841, 12.901], [5.762, 5.762, 14.259], [3.841, 5.762, 15.617], [7.629, 0.021, 17.059], [1.938, 0.025, 18.435], [1.949, 1.947, 19.847], [7.659, 1.923, 21.215], [7.678, 0.023, 22.641], [1.933, 0.087, 23.918], [1.953, 1.892, 25.438], [7.654, 1.921, 26.85], [0.008, 3.818, 17.062], [1.94, 3.814, 18.438], [1.95, 5.732, 19.847], [7.651, 5.764, 21.262], [7.625, 3.823, 22.642], [1.931, 3.757, 23.919], [1.944, 5.788, 25.445], [7.571, 5.758, 26.941], [3.898, 0.02, 17.001], [5.744, 0.015, 18.486], [5.731, 1.894, 19.844], [3.861, 1.923, 21.22], [3.845, 0.02, 22.592], [5.747, 0.002, 24.059], [5.734, 1.948, 25.446], [3.872, 1.92, 26.85], [3.84, 3.818, 17.004], [5.747, 3.827, 18.489], [5.733, 5.789, 19.848], [3.87, 5.764, 21.26], [3.896, 3.826, 22.593], [5.746, 3.837, 24.056], [5.732, 5.732, 25.459], [3.951, 5.757, 26.941], [7.629, 0.021, 28.349], [1.938, 0.025, 29.725], [1.949, 1.947, 31.137], [7.659, 1.923, 32.505], [0.008, 3.818, 28.351], [1.94, 3.814, 29.727], [1.95, 5.732, 31.137], [7.651, 5.764, 32.552], [3.898, 0.02, 28.291], [5.744, 0.015, 29.776], [5.731, 1.894, 31.134], [3.861, 1.923, 32.51], [3.84, 3.818, 28.293], [5.747, 3.827, 29.779], [5.733, 5.789, 31.138], [3.87, 5.764, 32.549]]}, "superlattice_after_relaxing": {"cell_A": [[7.682, 0.0, 0.0], [0.0, 7.682, 0.0], [0.0, 0.0, 33.23]], "symbols": ["Si", "Si", "Si", "Si", "Si", "Si", "Si", "Si", "Si", "Si", "Si", "Si", "Si", "Si", "Si", "Si", "Si", "Si", "Si", "Si", "Si", "Si", "Si", "Si", "Si", "Si", "Si", "Si", "Si", "Si", "Si", "Si", "Si", "Si", "Si", "Si", "Si", "Si", "Si", "Si", "Si", "Si", "Si", "Si", "Si", "Si", "Si", "Si", "Ge", "Ge", "Si", "Ge", "Si", "Si", "Ge", "Ge", "Ge", "Si", "Ge", "Ge", "Si", "Ge", "Sn", "Ge", "Ge", "Si", "Si", "Si", "Si", "Ge", "Si", "Si", "Ge", "Ge", "Si", "Si", "Si", "Si", "Si", "Si", "Ge", "Ge", "Si", "Ge", "Ge", "Si", "Ge", "Ge", "Ge", "Si", "Si", "Si", "Ge", "Ge", "Si", "Si"], "positions_A": [[0.01, 0.002, 0.704], [1.929, -0.004, 2.048], [1.927, 1.923, 3.397], [0.002, 1.921, 4.753], [0.001, -0.0, 6.112], [1.92, -0.0, 7.472], [1.92, 1.92, 8.83], [-0.0, 1.921, 10.187], [-0.002, -0.0, 11.544], [1.918, 0.002, 12.898], [1.917, 1.915, 14.264], [-0.005, 1.921, 15.618], [-0.002, 3.839, 0.704], [1.929, 3.845, 2.037], [1.926, 5.759, 3.403], [-0.001, 5.762, 4.752], [0.0, 3.841, 6.112], [1.92, 3.842, 7.472], [1.92, 5.762, 8.83], [0.001, 5.762, 10.187], [0.002, 3.842, 11.543], [1.918, 3.84, 12.907], [1.916, 5.767, 14.258], [0.004, 5.761, 15.621], [3.836, 0.001, 0.67], [5.757, 0.005, 2.036], [5.758, 1.918, 3.404], [3.841, 1.921, 4.762], [3.841, -0.0, 6.117], [5.763, 0.0, 7.472], [5.762, 1.921, 8.83], [3.841, 1.921, 10.188], [3.843, -0.0, 11.547], [5.763, -0.002, 12.908], [5.763, 1.926, 14.258], [3.844, 1.921, 15.606], [3.846, 3.84, 0.669], [5.756, 3.836, 2.045], [5.758, 5.763, 3.394], [3.844, 5.762, 4.76], [3.842, 3.842, 6.117], [5.763, 3.841, 7.472], [5.762, 5.761, 8.83], [3.841, 5.762, 10.188], [3.838, 3.842, 11.547], [5.763, 3.843, 12.897], [5.763, 5.756, 14.266], [3.834, 5.761, 15.608], [7.657, -0.0, 17.025], [1.926, 0.026, 18.46], [1.941, 1.952, 19.856], [7.643, 1.923, 21.206], [7.673, 0.027, 22.639], [1.935, 0.091, 23.909], [1.954, 1.891, 25.433], [7.652, 1.92, 26.847], [0.024, 3.841, 17.025], [1.927, 3.817, 18.449], [1.943, 5.729, 19.86], [7.645, 5.764, 21.27], [7.618, 3.819, 22.641], [1.933, 3.756, 23.911], [1.945, 5.791, 25.443], [7.566, 5.757, 26.945], [3.862, -0.001, 17.008], [5.751, -0.009, 18.444], [5.734, 1.893, 19.793], [3.873, 1.924, 21.198], [3.849, 0.024, 22.582], [5.745, 0.003, 24.058], [5.733, 1.948, 25.443], [3.874, 1.92, 26.846], [3.814, 3.841, 17.009], [5.752, 3.854, 18.455], [5.737, 5.793, 19.842], [3.874, 5.764, 21.255], [3.902, 3.823, 22.583], [5.743, 3.836, 24.055], [5.731, 5.73, 25.457], [3.956, 5.757, 26.943], [7.62, 0.025, 28.353], [1.941, 0.026, 29.71], [1.955, 1.941, 31.124], [7.697, 1.92, 32.526], [0.004, 3.812, 28.355], [1.944, 3.812, 29.722], [1.956, 5.736, 31.121], [7.662, 5.762, 32.534], [3.908, 0.023, 28.29], [5.743, 0.024, 29.799], [5.731, 1.896, 31.185], [3.83, 1.92, 32.54], [3.844, 3.813, 28.293], [5.745, 3.813, 29.793], [5.732, 5.783, 31.14], [3.864, 5.762, 32.544]]}, "run_times": ["r²SCAN+rVV10 relaxation of a strained layer in VASP, 2 runs (4 to 32 atoms): 43 to 1,100 s each on 16 vCPUs (AMD EPYC).", "r²SCAN and HSE06 levels of a strained layer in VASP, 2 runs (4 to 32 atoms): 32 to 1,809 s each on 16 vCPUs (AMD EPYC, Intel Xeon).", "r²SCAN levels of a strained layer, without and with spin–orbit coupling, in VASP, 2 runs (4 to 32 atoms): 29 to 676 s each on 16 vCPUs (AMD EPYC, Intel Xeon).", "r²SCAN relaxation of the superlattice in VASP (96 atoms): 408 s on 60 vCPUs (Intel Xeon)."]}